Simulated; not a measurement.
{"formula": "NaCdInCl6", "space_group": "P-31c", "property": "effective masses", "method": {"name": "r²SCAN+rVV10 without spin–orbit coupling or phonons, as the bare bands' conductivity masses, averaged over each edge's carriers at 300 K", "program": "The DFT code and BoltzTraP2 26.3.1", "known_error": "We have no test on bands as narrow as its holes', whose masses depend strongly on the functional, and whose real carriers often hop as small polarons, while in our tests the electrons' masses of 12 semiconductors were 8% off HSE06's."}, "notes": ["A carrier's mass is the harmonic mean over directions.", "The distance to the next band is the least at one k-point, among the states within 0.1 eV of the edge.", "Coordinates of k are in the reciprocal axes of the conventional cell.", "The remaining notes are on the crystal's structure and ground state.", "The gap of a halide in r²SCAN+rVV10 is typically 25 to 35% too narrow, by our tests."], "values": {"electron_mass_mₑ": 0.52, "electron_masses_by_direction_mₑ": {"in the ab plane": 0.51, "along c": 0.53}, "electron_density_of_states_mass_mₑ": 0.5, "effective_density_of_conduction_states_at_300_K_per_cm3": 8.8e+18, "conduction_bottom_at": "Γ", "distance_to_the_next_conduction_band_eV": 0.46, "hole_mass_mₑ": 7.7, "hole_masses_by_direction_mₑ": {"in the ab plane": 8.7, "along c": 6.4}, "hole_density_of_states_mass_mₑ": 16, "effective_density_of_valence_states_at_300_K_per_cm3": 1.6e+21, "valence_top_at": "near k = (0.36, −0.18, 0.39)", "distance_to_the_next_valence_band_eV": 0.0}, "structure": {"cell": {"a": 6.572, "c": 12.047}, "sites": [["Na", "2b", 0, 0, 0], ["Cd", "2c", "1/3", "2/3", 0.25], ["In", "2d", "2/3", "1/3", 0.25], ["Cl", "12i", 0.0113, 0.359, 0.6296]], "relaxed_in": "r²SCAN+rVV10", "starting_structure": "a calculated one from the Alexandria database"}, "ground_state": {"method": "r²SCAN+rVV10", "program": "dft", "energy_above_hull_meV_per_atom": 0, "magnetic_order": "none"}, "run_times": {"this_property": ["r²SCAN+rVV10 single point with band energies, 5 runs (18 atoms, 32 k-points): from 5 s (bands at 24 k-points) to 24 s (bands at 320 k-points) on 16 vCPUs (AMD EPYC), summing to 76 s.", "r²SCAN+rVV10 single point with band energies (18 atoms, 32 k-points, bands at 1 k-point): 15 s on 4 vCPUs (Intel Xeon).", "BoltzTraP2, band interpolation and Boltzmann transport (18 atoms, 14 bands, 395 irreducible k-points): 5 s on 4 vCPUs (Intel Xeon).", "Together these used 22 vCPU-minutes."]}}